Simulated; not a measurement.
{"formula": "Ca2ScHfSb4", "space_group": "P2/m", "property": "Mössbauer parameters", "of": {"nucleus": "121Sb"}, "method": {"name": "r²SCAN+rVV10", "program": "dft", "known_error": "In our tests its isomer shifts missed 16 measured ones by 0.5 mm/s on average, and its quadrupole couplings missed 83 measured ones of various elements, three of them Sb's, by 10% in the median."}, "notes": ["The parameters are for atoms at rest. Velocities are for the γ ray of 37.13 keV. The coupling is eQVzz, for the ground level's tabulated quadrupole moment Q of −543 mb (Stone, IAEA, INDC(NDS)-0833, 2021). A site's number counts its element's sites in the structure's order.", "The isomer shift is against InSb, from the density at the nucleus by a straight line that is fitted to the measured shifts of 16 sites. In our tests that line put InSb itself at +0.47 mm/s, and not at zero. How well it ranks similar crystals hasn't been tested.", "Spin–orbit coupling is left out, which can move the gradients at and beside Hf and Sb. In our tests it moved some heavy elements' by next to nothing, and Bi's in Bi₂Se₃ by over half."], "structure": {"cell": {"a": 7.309, "b": 4.216, "c": 7.651, "beta": 108.48}, "sites": [["Ca", "1a", 0, 0, 0], ["Ca", "1e", 0.5, 0.5, 0], ["Sc", "1f", 0, 0.5, 0.5], ["Hf", "1g", 0.5, 0, 0.5], ["Sb", "2m", 0.2443, 0, 0.7244], ["Sb", "2n", 0.2614, 0.5, 0.2762]], "relaxed_in": "r²SCAN+rVV10", "starting_structure": "a calculated one from the Alexandria database"}, "values": {"sites": {"Sb1": {"isomer_shift_mm_per_s": 0.99, "quadrupole_coupling_mm_per_s": 1.27, "Vzz_1e21_V_per_m2": -2.91, "asymmetry": 0.14, "Vzz_axis": "at 62° to its shortest bond (to Hf)"}, "Sb2": {"isomer_shift_mm_per_s": 1.07, "quadrupole_coupling_mm_per_s": 1.44, "Vzz_1e21_V_per_m2": -3.28, "asymmetry": 0.48, "Vzz_axis": "at 61° to its shortest bond (to Hf)"}}, "mean_isomer_shift_mm_per_s": 1.03}, "ground_state": {"method": "r²SCAN+rVV10", "program": "dft", "energy_above_hull_meV_per_atom": 19, "magnetic_order": "none"}, "notes_on_the_results": {"notes": ["By Löwdin's projections, Sb1's valence shell holds 1.60 s and 4.02 p electrons, of which the p orbital along the axis of Vzz holds 1.36 electrons, and the two across it 1.33 each on average; Sb2's valence shell holds 1.58 s and 3.97 p electrons, of which the p orbital along the axis of Vzz holds 1.35 electrons, and the two across it 1.31 each on average. These counts move charge from anions to cations, so they compare only between sites with like neighbours, and to about 0.03 electron. In our tests an imbalance of under 0.2 electron followed the gradient poorly. In a few test crystals an s electron was worth about −19 mm/s of shift, and a p electron +1."]}, "run_times": {"this_property": ["r²SCAN+rVV10 single point with electric field gradients, 2 runs (8 atoms): 28 s (864 k-points) and 36 s (1,760 k-points) on 16 vCPUs (AMD EPYC).", "r²SCAN+rVV10 single point (8 atoms, 384 k-points): 16 s on 16 vCPUs (AMD EPYC).", "Together these used 21 vCPU-minutes."]}}